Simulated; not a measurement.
{"formula": "C8H6ClF3N2O4", "space_group": "P-1", "property": "band gap under pressure", "method": {"name": "r²SCAN+rVV10, from cells of slightly less and more volume with the shape and atoms relaxed, at 0 K", "program": "dft", "known_error": "In our tests of r²SCAN on nine mostly stiff crystals without moments, the gap's dE/d ln V was on average 1.0 eV from the measured one and its dE/dP 7 meV per GPa, though a soft crystal's error per GPa can be many times that."}, "notes": ["Its molecules, chains or layers are only weakly bound to one another, so the modulus, and any slope per GPa, is rough.", "The remaining notes are on the crystal's structure and ground state.", "In a crystal of molecules, the gap in r²SCAN+rVV10 was typically 35 to 45% narrower than by G₀W₀ in our tests."], "structure": {"cell": {"a": 7.201, "b": 8.843, "c": 9.148, "alpha": 62.73, "beta": 81.31, "gamma": 77.79}, "sites": [["C", "2i", 0.2194, 0.3004, 0.4492], ["C", "2i", 0.2373, 0.2097, 0.3424], ["C", "2i", 0.2325, 0.1742, 0.9706], ["C", "2i", 0.2427, 0.1617, 0.1264], ["C", "2i", 0.2505, 0.0199, 0.9617], ["C", "2i", 0.2676, 0.002, 0.2665], ["C", "2i", 0.2791, 0.8599, 0.1013], ["C", "2i", 0.2882, 0.847, 0.2566], ["H", "2i", 0.2058, 0.4169, 0.106], ["H", "2i", 0.2109, 0.2975, 0.8631], ["H", "2i", 0.2426, 0.0207, 0.8443], ["H", "2i", 0.2817, 0.952, 0.5201], ["H", "2i", 0.2937, 0.7436, 0.0862], ["H", "2i", 0.3075, 0.7243, 0.3645], ["O", "2i", 0.1656, 0.623, 0.9363], ["O", "2i", 0.1874, 0.6522, 0.6637], ["O", "2i", 0.3445, 0.823, 0.7255], ["O", "2i", 0.4565, 0.5226, 0.8253], ["N", "2i", 0.226, 0.2864, 0.1805], ["N", "2i", 0.262, 0.0391, 0.3989], ["Cl", "2i", 0.2897, 0.6527, 0.7877], ["F", "2i", 0.0919, 0.2388, 0.5759], ["F", "2i", 0.1649, 0.469, 0.3628], ["F", "2i", 0.3849, 0.2747, 0.5147]], "relaxed_in": "r²SCAN+rVV10", "starting_structure": "a measured one from the Crystallography Open Database"}, "values": {"gap_slope_with_pressure_meV_per_GPa": -129, "gap_slope_with_log_volume_eV": 1.58, "least_direct_gap_slope_with_log_volume_eV": 1.59, "hydrostatic_bulk_modulus_GPa": 12.3}, "ground_state": {"method": "r²SCAN+rVV10", "program": "dft", "energy_above_hull_meV_per_atom": 521, "band_gap_eV": 3.49, "magnetic_order": "none"}, "notes_on_the_results": {"notes": ["With 2% less and more volume (steps of 0.02 in ln V), and the shape and atoms relaxed, the pressure changes by +0.27 and −0.22 GPa, which is a bulk modulus of 12.3 GPa. Each 1% of volume changes a by 0.45%, b by 0.40% and c by 0.43%, and the angles too.", "The r²SCAN+rVV10 gap changes by −32 meV when squeezed and by +31 meV when stretched, so dE/d ln V is 1.58 eV and dE/dP is −128.7 meV per GPa.", "The gap stays direct, so the least direct gap has nearly the same slope.", "The remaining notes are on the crystal's structure and ground state.", "Its volume ends 9% smaller than in the measured structure from which it began. The calculation leaves out thermal and zero-point expansion."]}, "run_times": {"this_property": ["r²SCAN+rVV10 relaxation in a fixed cell, 11 runs (48 atoms, 80 k-points): from 32 s (1 step) to 1.7 min (8 steps) on 16 vCPUs, summing to 12 min.", "r²SCAN+rVV10 single point with band energies, 3 runs (48 atoms, 24 k-points): from 11 s (bands at 65 k-points) to 20 s (bands at 64 k-points) on 16 vCPUs, summing to 42 s.", "Together these used 3.4 vCPU-hours."]}}